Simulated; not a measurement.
{"formula": "HfRh2Ir", "space_group": "P4/mmm", "property": "Bader charges", "method": {"name": "r²SCAN, with Bader's analysis of the density", "program": "our DFT code", "known_error": "In our tests on over 100 crystals, our DFT code's and VASP's mean charges of an element differed by 0.01 e in the median, and by about 0.3 e at most, in perchlorates, where our DFT code's match a calculation with all the electrons."}, "notes": ["A Bader charge is not an oxidation state: in a salt it's usually smaller, and in an alloy it also counts how the atoms share the space.", "Our own script averages the atoms' charges, and gives any maximum of the density on a bond between two like atoms of a non-metal or metalloid to those atoms.", "Electrons between the atoms, as in an electride, count as an atom's unless the density has a maximum there.", "The values leave out spin–orbit coupling."], "values": {"mean_charges_e": {"Hf": 1.83, "Rh": -0.49, "Ir": -0.86}, "mean_basin_volumes_Å3": {"Hf": 11.3, "Rh": 15.6, "Ir": 18.0}}, "structure": {"cell": {"a": 3.924, "c": 3.927}, "sites": [["Hf", "1a", 0, 0, 0], ["Rh", "2e", 0, 0.5, 0.5], ["Ir", "1c", 0.5, 0.5, 0]], "relaxed_in": "r²SCAN", "starting_structure": "a calculated one from the Alexandria database"}, "ground_state": {"method": "r²SCAN", "program": "our DFT code", "energy_above_hull_meV_per_atom": 1, "magnetic_order": "none"}, "run_times": {"this_property": ["Our DFT code, r²SCAN single point with Bader charges (4 atoms, 3,528 k-points): 23 s on 4 vCPUs (AMD EPYC)."]}}